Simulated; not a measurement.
{"material": "amorphous Si₂N₂O", "defect": "interstitial C", "method": "These results are calculated by density functional theory, in the hybrid HSE06 unless a key names another functional. The film is modelled by 6 periodic cells, with no surface, which were chosen from 32 for a low energy, a wide gap and few dangling bonds. First the learned potential PET-MAD-S 1.6 quenched 1 from the melt at about 60 K/ps, with springs to keep hot anions from pairing; learned NEP potentials quenched 5 from the melt at about 4 K/ps and a chosen density, with springs against gas molecules, and the learned PET-MAD-S 1.6 annealed those. r²SCAN then aged each by keeping whichever of over 100 local disturbances lowered it, and r²SCAN+rVV10 relaxed it to zero stress. Plain r²SCAN then relaxed its atoms once more. Each site is a random hollow of a cell. The film only relaxes about the defect, and isn't melted or annealed with it, so an impurity that was there during growth may be bonded otherwise. The search can move the defect by a bond or more, and to another place at each charge. Our plane-wave PAW DFT code relaxed each charge at fixed volume and spin, first in r²SCAN (500 eV) from distorted starts and from the neighbouring charges' structures, and then in HSE06 (450 eV) from the best of those, at the k-point (¼, ¼, ¼), with Γ too for the band edges. Spin–orbit coupling and zero-point motion are left out. Charged cells have Kumagai and Oba's correction, and vertical levels that of Gake et al., both in our own code, with the film's dielectric constants from perturbation theory in r²SCAN, at Γ in one to three of its cells.", "known_error": "In our tests, mostly on vacancies, H and main-group guests in oxides and nitrides, a site's thermodynamic level in HSE06 moved by 0.05 eV in VASP at the same structures (root mean square), by 0.2 in a cell four times as large, and by 0.2 with 60% more starts, which moved a mean of six sites by 0.1. Most hardly moved, and a few by 1 eV or more. Those starts moved HSE06's vertical levels by 0.4 eV, and formation energies in both HSE06 and r²SCAN by 0.2, apart from two sites in Si₃N₄. Where we compared them, HSE06's gaps of such cells lay from about 1.5 eV under measured ones (SiO₂ and AlN) to about 1 over (Nb₂O₅), so whether a level near an edge is in a real film's gap isn't settled.", "check_against_measurements": "We found no measured level of an identified defect in an amorphous nitride. In HSE06, eleven vertical levels in amorphous oxides were 0.9 eV from measured absorption, photoemission and detrapping energies (root mean square), which misses our bar of 0.6, though an absorption also has the attraction that these leave out. The error in a change was 1.2 eV, against 2.1 for predicting none. HSE06's thermodynamic levels in two silicate glasses failed against redox potentials in melts: under 80% of pairs were in order, and changes were worse than predicting none. A melt compensates each charge and these cells don't, and the errors follow the defect's charge, by about 1 eV for each unit.", "definitions": "A level is the Fermi level at which two relaxed charges are equal in energy, whatever barrier lies between them. A vertical level keeps the atoms of its first charge, and has no attraction between electron and hole. Each method's edges are its own highest filled and lowest empty levels of the same cell with nothing added. They can be tail states, and they and the film's own traps can lie on the miscoordinated atoms that a fast quench leaves. U is the level at which a charge gains an electron less that at which it loses one. It is given only at sites where every carrier is on or beside the defect, and the spin on the C changes in both steps with no bond between anions made or broken, so its mean needn't be the difference of the mean levels. A carrier counts as spread if under about half of it lies in a sphere of 15 atoms' volume. So small a cell can't hold a shallow, hydrogen-like state. A state with no unpaired electron is spin-restricted. Each method has its own state of each charge, which is the lowest that it found, except that one with a spread carrier has to be 0.7 eV lower to count, and one with a carrier trapped elsewhere 0.5 eV. Charges that weren't tried can be lower, as the film itself can trap further carriers. A bond is any contact within 0.45 Å of the covalent radii's sum that no third atom bridges at over 80°. Formation energies have the Fermi level at the method's own valence edge, and exchange atoms with graphite. They leave out what the glass itself gained, where undoing the defect shows a gain. If the C held all the change, its formal valence would be the charge. An atom's spin or share is that in its Voronoi cell.", "charges_tried": ["+2", "+1", "0", "−1", "−2"], "charges_left_out_as_too_large_for_the_cell": ["+4", "+3", "−3", "−4"], "site": "3 of 6", "place_angstrom": [4.19, 4.22, 9.51], "the_host_cells_atoms_by_number_of_bonds_in_r2scan": {"N": {"2": 1, "3": 42, "4": 1}, "O": {"2": 22}, "Si": {"4": 44}}, "structure_before_relaxing_made_from_the_r2scan_host": {"lattice_angstrom": [[10.882, 0.043, 0.028], [0.043, 10.531, -0.112], [0.028, -0.112, 10.928]], "positions_angstrom": {"N1": [3.54, 1.75, 7.59], "N2": [4.37, 1.35, 4.31], "N3": [6.91, 5.54, 5.62], "N4": [8.77, 7.48, 9.7], "N5": [7.25, 0.51, 3.97], "N6": [9.35, 7.92, 1.51], "N7": [2.83, 6.59, 3.69], "N8": [6.58, 8.0, 3.61], "N9": [4.87, 3.47, 5.88], "N10": [1.33, 0.74, 10.61], "N11": [2.66, 8.43, 6.0], "N12": [3.5, 10.51, 1.54], "N13": [9.22, 5.3, 0.28], "N14": [0.47, 10.29, 5.78], "N15": [8.69, 10.05, 10.65], "N16": [6.85, 6.48, 1.31], "N17": [10.92, 7.11, 3.71], "N18": [3.89, 5.09, 1.37], "N19": [2.04, 6.16, 10.32], "N20": [1.95, 9.88, 8.11], "N21": [6.34, 1.31, 6.62], "N22": [5.47, 5.63, 9.98], "N23": [1.88, 7.98, 1.6], "N24": [10.77, 5.55, 8.6], "N25": [2.93, 4.0, 3.85], "N26": [4.69, 7.68, 1.34], "N27": [8.09, 1.67, 8.77], "N28": [4.8, 7.43, 5.56], "N29": [6.72, 2.89, 4.08], "N30": [7.58, 9.65, 8.17], "N31": [2.05, 2.85, 5.73], "N32": [10.25, -0.04, 8.55], "N33": [5.35, 5.42, 3.75], "N34": [8.02, 5.11, 8.52], "N35": [9.54, 5.86, 6.01], "N36": [0.86, 2.49, 1.92], "N37": [0.3, 8.65, 10.29], "N38": [3.69, 9.12, 3.49], "N39": [1.55, 3.73, 10.6], "N40": [7.3, 3.44, 10.73], "N41": [10.88, 4.27, 4.09], "N42": [4.73, 9.72, 7.41], "N43": [5.84, 3.13, 8.7], "N44": [8.96, 3.05, 2.29], "O45": [6.29, 0.71, 10.39], "O46": [0.34, 7.77, 7.07], "O47": [1.95, 0.72, 3.89], "O48": [6.03, 8.27, 9.91], "O49": [2.86, 8.91, 10.51], "O50": [10.34, 1.63, 4.09], "O51": [3.95, 7.26, 8.25], "O52": [1.28, 5.48, 6.0], "O53": [9.19, 1.22, 6.46], "O54": [0.64, 2.01, 7.7], "O55": [7.22, 1.41, 1.57], "O56": [8.78, 5.78, 3.1], "O57": [8.95, 8.87, 4.18], "O58": [8.04, 3.49, 6.53], "O59": [10.03, 2.57, 10.71], "O60": [1.28, 5.42, 1.89], "O61": [6.84, 9.31, 5.75], "O62": [6.55, 7.17, 7.9], "O63": [6.74, 9.43, 1.44], "O64": [3.84, 0.51, 9.84], "O65": [0.08, 9.72, 2.98], "O66": [2.2, 4.15, 8.12], "Si67": [9.97, 5.73, 4.25], "Si68": [1.35, 4.88, 9.32], "Si69": [1.69, 7.78, 10.83], "Si70": [1.44, 6.79, 2.74], "Si71": [4.1, 8.18, 6.9], "Si72": [7.39, 8.16, 8.93], "Si73": [6.05, 1.45, 4.75], "Si74": [6.26, 7.97, 1.94], "Si75": [8.14, 5.13, 6.73], "Si76": [8.88, 3.58, 0.58], "Si77": [2.27, 5.05, 0.65], "Si78": [10.57, 2.9, 3.01], "Si79": [2.83, 0.15, 0.1], "Si80": [5.19, 6.1, 0.76], "Si81": [2.08, 2.7, 7.38], "Si82": [3.43, 8.73, 1.81], "Si83": [6.05, 4.27, 4.82], "Si84": [6.04, 6.73, 4.68], "Si85": [7.97, 2.02, 7.12], "Si86": [0.76, 10.09, 9.39], "Si87": [3.78, 5.25, 3.12], "Si88": [1.28, 9.05, 6.69], "Si89": [0.08, 6.16, 6.92], "Si90": [3.43, 7.88, 4.6], "Si91": [3.47, 0.17, 8.29], "Si92": [5.33, 7.04, 9.05], "Si93": [7.73, 2.02, 2.98], "Si94": [10.62, 0.82, 7.11], "Si95": [6.78, 2.12, 9.77], "Si96": [1.5, 4.24, 4.89], "Si97": [6.36, 10.09, 7.05], "Si98": [6.67, 4.49, 9.46], "Si99": [7.17, 0.12, 0.64], "Si100": [3.39, 0.25, 3.37], "Si101": [0.43, 0.3, 4.22], "Si102": [3.54, 2.79, 4.89], "Si103": [10.03, 8.44, 3.06], "Si104": [8.55, 6.32, 1.54], "Si105": [0.7, 2.42, 0.31], "Si106": [5.05, 2.54, 7.3], "Si107": [9.27, 5.8, 9.52], "Si108": [8.68, 0.1, 9.11], "Si109": [9.56, 8.53, 10.86], "Si110": [7.42, 9.37, 4.25], "C111": [4.19, 4.22, 9.51]}}, "gap_in_hse06_ev": 4.23, "gap_in_r2scan_ev": 3.28, "levels": [{"charges": "+2/+1", "above_valence_edge_in_hse06_ev": 0.72, "below_conduction_edge_in_hse06_ev": 3.52, "above_valence_edge_in_r2scan_ev": 0.06}, {"charges": "+1/0", "above_valence_edge_in_hse06_ev": -0.46, "below_conduction_edge_in_hse06_ev": 4.69, "above_valence_edge_in_r2scan_ev": -0.94, "notes_on_hse06": ["Here it lies below the valence edge, so charge +1 is at best metastable."]}, {"charges": "0/−1", "above_valence_edge_in_hse06_ev": 2.58, "below_conduction_edge_in_hse06_ev": 1.66, "above_valence_edge_in_r2scan_ev": 1.84}, {"charges": "−1/−2", "above_valence_edge_in_hse06_ev": 2.2, "below_conduction_edge_in_hse06_ev": 2.03, "above_valence_edge_in_r2scan_ev": 1.56}, {"charges": "+2/0", "above_valence_edge_in_hse06_ev": 0.13, "below_conduction_edge_in_hse06_ev": 4.1, "above_valence_edge_in_r2scan_ev": -0.44}, {"charges": "0/−2", "above_valence_edge_in_hse06_ev": 2.39, "below_conduction_edge_in_hse06_ev": 1.84, "above_valence_edge_in_r2scan_ev": 1.7}], "vertical_levels": [{"from_charge": "+1", "to_charge": "0", "above_valence_edge_in_hse06_ev": 0.84, "below_conduction_edge_in_hse06_ev": 3.4}, {"from_charge": "0", "to_charge": "−1", "above_valence_edge_in_hse06_ev": 4.24, "below_conduction_edge_in_hse06_ev": -0.01, "notes_on_hse06": ["Here it lies within the conduction band."]}, {"from_charge": "−1", "to_charge": "0", "above_valence_edge_in_hse06_ev": 0.68, "below_conduction_edge_in_hse06_ev": 3.56}, {"from_charge": "−1", "to_charge": "−2", "above_valence_edge_in_hse06_ev": 4.18, "below_conduction_edge_in_hse06_ev": 0.06}, {"from_charge": "−2", "to_charge": "−1", "above_valence_edge_in_hse06_ev": 0.75, "below_conduction_edge_in_hse06_ev": 3.48}], "u_by_charge_in_hse06_ev": {"+1": -1.18, "0": 3.03, "−1": -0.37}, "states_in_hse06": [{"charge": "+2", "unpaired_electrons": 0, "carriers": "on or beside the defect", "lowest_of_the_charges_tried_at_fermi_levels": "below 0.13 eV", "formation_energy_in_r2scan_ev": 4.73, "correction_included_in_hse06_ev": 1.26, "bonds_of_the_added_C": "N at 1.16, Si at 2.10 Å", "unpaired_electrons_tried_in_either_method": [0, 2], "starts": {"HSE06": 1, "r²SCAN": 33}, "largest_force_ev_per_angstrom": 0.019, "relaxed_positions_of_atoms_that_moved_over_0.15_angstrom": {"N10": [1.18, 0.56, 10.61], "N18": [4.06, 5.22, 1.45], "N24": [10.72, 5.71, 8.52], "N39": [2.71, 3.4, 11.01], "O60": [1.39, 5.33, 1.8], "O66": [2.07, 3.99, 8.42], "Si68": [1.35, 5.24, 9.04], "Si77": [2.56, 5.14, 0.69], "Si79": [2.84, 0.31, 0.15], "Si80": [5.31, 6.2, 0.77], "Si86": [0.74, 9.94, 9.3], "Si89": [0.02, 6.25, 6.79], "Si105": [0.26, 1.84, 0.5], "C111": [2.95, 2.29, 11.23]}}, {"charge": "+1", "unpaired_electrons": 1, "carriers": "on or beside the defect", "formation_energy_in_r2scan_ev": 4.79, "correction_included_in_hse06_ev": 0.41, "bonds_of_the_added_C": "N at 1.23, N at 1.36, Si at 2.05 Å", "shortest_new_or_shortened_unbridged_contacts_between_the_films_cations": ["Si68–Si105 at 2.58 Å"], "atoms_with_most_spin": [{"atom": "N39", "spin": 0.26, "from_the_added_atom_angstrom": 1.2, "bonds": "C at 1.23, Si at 1.76 Å"}, {"atom": "C111", "spin": 0.21}, {"atom": "N36", "spin": 0.19, "from_the_added_atom_angstrom": 1.4, "bonds": "C at 1.36, Si at 1.80, Si at 1.83 Å"}, {"atom": "Si77", "spin": 0.12, "from_the_added_atom_angstrom": 2.0, "bonds": "O at 1.61, N at 1.69, N at 1.71, C at 2.05 Å"}], "other_minima": [{"uncorrected_energy_over_this_in_hse06_ev": 0.1, "unpaired_electrons": 1}], "unpaired_electrons_tried_in_either_method": [1], "starts": {"HSE06": 2, "r²SCAN": 30}, "largest_force_ev_per_angstrom": 0.041, "relaxed_positions_of_atoms_that_moved_over_0.15_angstrom": {"N10": [1.2, 0.87, 10.48], "N12": [3.39, 10.54, 1.43], "N18": [3.97, 5.22, 1.48], "N19": [1.82, 5.81, 10.44], "N36": [0.75, 2.86, 1.53], "N38": [3.66, 9.12, 3.32], "N39": [3.02, 2.44, 11.65], "O47": [1.97, 0.84, 3.76], "O49": [3.03, 8.46, 10.6], "O50": [10.47, 1.67, 3.87], "O59": [9.69, 2.47, 10.69], "O60": [1.26, 5.44, 2.06], "O66": [2.13, 3.93, 8.36], "Si68": [1.07, 4.59, 9.42], "Si69": [1.67, 7.61, 10.84], "Si76": [8.69, 3.61, 0.59], "Si77": [2.37, 5.14, 0.93], "Si78": [10.53, 3.05, 2.97], "Si79": [2.82, 0.87, 0.2], "Si82": [3.37, 8.76, 1.47], "Si105": [0.39, 2.56, -0.24], "C111": [2.08, 3.03, 12.18]}}, {"charge": "0", "unpaired_electrons": 0, "carriers": "on or beside the defect", "lowest_of_the_charges_tried_at_fermi_levels": "above 0.13 eV and below 2.39 eV", "formation_energy_in_r2scan_ev": 3.85, "bonds_of_the_added_C": "N at 1.27, N at 1.45, Si at 1.84 Å", "shortest_new_or_shortened_unbridged_contacts_between_the_films_cations": ["Si68–Si105 at 2.60 Å"], "unpaired_electrons_tried_in_either_method": [0, 2], "starts": {"HSE06": 1, "r²SCAN": 44}, "largest_force_ev_per_angstrom": 0.037, "relaxed_positions_of_atoms_that_moved_over_0.15_angstrom": {"N10": [1.17, 0.83, 10.46], "N12": [3.37, 10.53, 1.42], "N18": [3.97, 5.24, 1.49], "N19": [1.8, 5.8, 10.47], "N36": [0.77, 2.81, 1.51], "N38": [3.68, 9.12, 3.32], "N39": [3.02, 2.43, 11.53], "O47": [1.97, 0.82, 3.78], "O49": [3.04, 8.41, 10.6], "O50": [10.47, 1.67, 3.86], "O59": [9.67, 2.45, 10.68], "O60": [1.24, 5.47, 2.09], "O64": [3.73, 0.37, 9.87], "O66": [2.1, 3.93, 8.36], "Si68": [1.05, 4.57, 9.46], "Si69": [1.67, 7.57, 10.85], "Si76": [8.69, 3.6, 0.59], "Si77": [2.34, 5.08, 0.95], "Si78": [10.58, 3.04, 2.91], "Si79": [2.78, 0.89, 0.21], "Si82": [3.36, 8.76, 1.45], "Si90": [3.5, 7.99, 4.53], "Si105": [0.38, 2.51, -0.18], "C111": [2.12, 3.15, 12.05]}}, {"charge": "−1", "unpaired_electrons": 1, "carriers": "on or beside the defect", "formation_energy_in_r2scan_ev": 5.69, "correction_included_in_hse06_ev": 0.22, "bonds_of_the_added_C": "N at 1.43, Si at 1.74, Si at 1.78 Å", "atoms_with_most_spin": [{"atom": "C111", "spin": 0.44}, {"atom": "N43", "spin": 0.33, "from_the_added_atom_angstrom": 1.4, "bonds": "C at 1.43, Si at 1.68, Si at 1.87 Å"}], "other_minima": [{"uncorrected_energy_over_this_in_hse06_ev": 0.4, "unpaired_electrons": 1}], "unpaired_electrons_tried_in_either_method": [1, 3], "starts": {"HSE06": 2, "r²SCAN": 41}, "largest_force_ev_per_angstrom": 0.029, "relaxed_positions_of_atoms_that_moved_over_0.15_angstrom": {"N1": [3.43, 1.7, 7.48], "N5": [7.14, 0.46, 4.07], "N9": [4.93, 3.25, 5.68], "N27": [7.99, 1.64, 8.92], "N29": [6.91, 2.84, 4.09], "N43": [5.42, 2.33, 9.11], "N44": [8.94, 3.23, 2.29], "O45": [6.55, 0.89, 11.17], "O50": [10.07, 1.65, 3.98], "O53": [9.05, 1.21, 6.59], "O55": [8.46, 0.83, 2.0], "O63": [6.86, 9.36, 1.56], "Si78": [10.54, 3.03, 2.93], "Si85": [7.84, 2.07, 7.27], "Si93": [8.12, 1.86, 3.24], "Si95": [6.76, 2.05, 10.08], "Si98": [6.78, 4.6, 9.47], "Si99": [7.59, 0.02, 0.96], "C111": [5.86, 3.49, 8.41]}}, {"charge": "−2", "unpaired_electrons": 0, "carriers": "on or beside the defect", "lowest_of_the_charges_tried_at_fermi_levels": "above 2.39 eV", "formation_energy_in_r2scan_ev": 7.25, "correction_included_in_hse06_ev": 1.02, "bonds_of_the_added_C": "N at 1.61, Si at 1.77, Si at 1.78, Si at 1.96 Å", "unpaired_electrons_tried_in_either_method": [0, 2], "starts": {"HSE06": 1, "r²SCAN": 27}, "largest_force_ev_per_angstrom": 0.047, "relaxed_positions_of_atoms_that_moved_over_0.15_angstrom": {"N1": [3.41, 1.7, 7.48], "N5": [7.14, 0.44, 4.06], "N9": [4.86, 3.32, 5.77], "N14": [0.34, 10.37, 5.78], "N27": [8.03, 1.61, 9.01], "N29": [6.86, 2.82, 4.14], "N34": [8.18, 5.21, 8.51], "N43": [5.43, 2.34, 9.06], "N44": [8.92, 3.23, 2.31], "O45": [6.5, 0.89, 11.18], "O50": [10.08, 1.67, 4.0], "O53": [8.94, 1.24, 6.69], "O55": [8.41, 0.86, 1.99], "O58": [8.4, 3.52, 6.53], "O61": [6.87, 9.19, 5.85], "O63": [6.86, 9.35, 1.56], "Si85": [7.76, 2.28, 7.42], "Si93": [8.07, 1.87, 3.24], "Si94": [10.43, 0.87, 7.14], "Si95": [6.73, 2.04, 10.05], "Si98": [6.82, 4.54, 9.39], "Si99": [7.55, 0.03, 0.95], "C111": [6.31, 3.36, 8.18]}}]}